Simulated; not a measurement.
{"formula": "GaCr2V2S8", "space_group": "Imm2", "property": "magnetic moments under pressure", "method": {"name": "r²SCAN, from cells of slightly less and more volume with the shape and atoms relaxed, at 0 K", "program": "dft", "known_error": "In our tests of r²SCAN on three strongly magnetic metals, the net moment's fall with pressure was within 12% of the measured one in two of them, but three times too small in YFe₂, and in 29 crystals whose d ln m/d ln V was 1 or more, another meta-GGA found no magnetic order in half, and typically differed by a factor of two in the rest."}, "notes": ["The remaining notes are on the crystal's structure and ground state.", "r²SCAN can give a metal moments that are too large, or that the real one lacks, and can choose the wrong order."], "caution": "Some of these results are doubtful; see the notes after them.", "values": {"hydrostatic_bulk_modulus_GPa": 72.1}, "structure": {"cell": {"a": 6.952, "b": 7, "c": 9.85}, "sites": [["Ga", "2a", 0, 0, 0], ["Cr", "4d", 0, 0.2359, 0.3748], ["V", "4c", 0.2179, 0, 0.6064], ["S", "4c", 0.2389, 0, 0.3721], ["S", "4c", 0.2655, 0, 0.8623], ["S", "4d", 0, 0.2467, 0.6176], ["S", "4d", 0, 0.2729, 0.1295]], "relaxed_in": "r²SCAN", "starting_structure": "a calculated one, made by putting other elements into a structure from the Materials Project or the Crystallography Open Database and relaxing it with the learned potential PET-OMat"}, "ground_state": {"method": "r²SCAN", "program": "dft", "energy_above_hull_meV_per_atom": 13, "magnetic_order": "ferromagnetic", "kind_of_order_is_decided_in_this_method": false}, "notes_on_the_results": {"notes": ["With 2% less and more volume (steps of 0.02 in ln V), and the shape and atoms relaxed, in the same magnetic order, the pressure changes by +1.50 and −1.38 GPa, which is a bulk modulus of 72.1 GPa. Each 1% of volume changes a by 0.32%, b by 0.34% and c by 0.34%.", "The integral of the spin density's size, which is 0.86 μB per atom, changes by −0.64% when squeezed and by +0.61% when stretched, so d ln m/d ln V is 0.31. The net moment changes by −0.005 and 0.000 μB per formula unit.", "Its elastic constants didn't settle whether the structure is mechanically stable, and these results are for it with its symmetry kept.", "The remaining notes are on the crystal's structure and ground state.", "The magnetic order is undecided, since the lowest states are too close to rank with confidence.", "The ground state's bands, in r²SCAN, touch or overlap only slightly, and that functional can close a real gap."]}, "run_times": {"this_property": ["r²SCAN relaxation in a fixed cell, 6 runs (13 atoms, 7×7×7 k-mesh, spin-polarised): from 38 s (3 steps) to 89 s (6 steps) on 16 vCPUs (AMD EPYC), summing to 5.9 min."]}}